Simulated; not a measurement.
{"formula": "Cs3Tm2BiTe6", "space_group": "C2/m", "property": "effective masses", "method": {"name": "r²SCAN+rVV10 without spin–orbit coupling or phonons, as the bare bands' conductivity masses, averaged over each edge's carriers at 300 K", "program": "Our DFT code and BoltzTraP2 26.3.1", "known_error": "Without spin–orbit coupling, masses in compounds of Tl, Pb, Bi, Po or At can be far off, and in our tests on two lead chalcogenides were about four times the measured ones or more."}, "notes": ["A carrier's mass is the harmonic mean over directions.", "The distance to the next band is the least at one k-point, among the states within 0.1 eV of the edge.", "Spin–orbit coupling on its heavy atoms can change the masses markedly.", "Real 4f levels, which are left out, can lie within the gap, and then take the place of a band edge.", "Coordinates of k are in the reciprocal axes of the conventional cell.", "The remaining notes are on the crystal's structure and ground state.", "Tm is calculated as trivalent, with its 4f electrons held in the core, so their moment and levels are left out. Its PAW file is pslibrary's, regenerated with an added f projector that was set by agreement with VASP.", "Tm's empty 4f level may really lie below the conduction band, and narrow the gap.", "Without spin–orbit coupling, the gap in r²SCAN+rVV10 of a compound of Pb, Bi or Po can be far wider than the real one, as it is in PbTe and Bi₂Te₃.", "With spin–orbit coupling a gap in r²SCAN+rVV10 is usually too narrow, so it needn't be nearer the real one than the gap without.", "The ground state's values with spin–orbit coupling are our DFT code's without it, plus the changes that VASP finds in r²SCAN, since our DFT code can't add it with our PAW files that hold 4f electrons in the core."], "caution": "The crystal's structure or ground state is in some doubt; see the notes after the results.", "structure": {"cell": {"a": 7.798, "b": 13.504, "c": 9.203, "beta": 106.39}, "sites": [["Cs", "2a", 0, 0, 0], ["Cs", "4g", 0, 0.3362, 0], ["Tm", "4h", 0, 0.167, 0.5], ["Bi", "2d", 0, 0.5, 0.5], ["Te", "4i", 0.2214, 0, 0.6893], ["Te", "8j", 0.2343, 0.3293, 0.6905]], "relaxed_in": "r²SCAN+rVV10", "starting_structure": "a calculated one from the Alexandria database"}, "values": {"electron_mass_mₑ": 0.61, "electron_masses_by_direction_mₑ": {"at 9° from the normal to the ab plane": 0.51, "along b": 0.64, "at 9° from a": 0.74}, "electron_density_of_states_mass_mₑ": 1.2, "effective_density_of_conduction_states_at_300_K_per_cm3": 3.2e+19, "conduction_bottom_at": "zone-boundary point k = (0, 1, 0)", "distance_to_the_next_conduction_band_eV": 0.24, "hole_mass_mₑ": 1.4, "hole_masses_by_direction_mₑ": {"along b": 0.97, "at 3° from a": 1.1, "at 3° from the normal to the ab plane": 6.5}, "hole_density_of_states_mass_mₑ": 3.8, "effective_density_of_valence_states_at_300_K_per_cm3": 1.8e+20, "valence_top_at": "near k = (0.07, 0.24, −0.03)", "distance_to_the_next_valence_band_eV": 0.0}, "ground_state": {"method": "r²SCAN+rVV10", "program": "our DFT code", "energy_above_hull_meV_per_atom": 3, "magnetic_order_without_4f_moments": "none"}, "notes_on_the_results": {"notes": ["The remaining notes are on the crystal's structure and ground state.", "The ground state's band edges weren't searched for again with spin–orbit coupling, so its gap with that may be too wide."]}, "run_times": {"this_property": ["Our DFT code, r²SCAN+rVV10 single point with band energies, 6 runs (12 atoms, 3×3×3 k-mesh): from 13 s (bands at 251 k-points) to 81 s (bands at 320 k-points) on 16 vCPUs, summing to 4.0 min.", "Our DFT code, r²SCAN+rVV10 single point with band energies (12 atoms, 3×3×3 k-mesh, bands at 1 k-point): 15 s on 4 vCPUs (Intel Xeon).", "BoltzTraP2, band interpolation and Boltzmann transport (12 atoms, 6 bands, 541 irreducible k-points): 20 s on 4 vCPUs (AMD EPYC).", "Together these used 66 vCPU-minutes."]}}